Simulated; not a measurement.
{"formula": "NbAs", "space_group": "I4_1md", "property": "barrier to an atom's migration", "of": {"atom": "As", "mechanism": "interstitial", "path": "the easiest that leads in all three directions"}, "method": {"name": "r²SCAN in a supercell, on paths from nudged elastic bands in the learned potential PET-MAD", "program": "Our DFT code, with UPET 0.3.1 and ASE 3.30 for the paths"}, "notes": ["The barrier is the least energy, above the lowest form of one isolated interstitial, at which the hops that were found join into one network in three directions. The energy to make the interstitial, its binding to other defects, and zero-point motion are left out.", "The potential's own values, the hops' lengths and the size corrections come from structures that the learned potential PET-MAD relaxed and DFT didn't. The potential was trained on r²SCAN.", "Each energy has its own size correction, for the strain between the defect and its periodic copies, which the potential finds in a cell of 256 atoms.", "Fixed settings of the search for hops, unless a run says otherwise: BFGS relaxes the defect's forms to 0.015 eV/Å or for 150 steps, whichever comes first. A band starts with 5 to 9 images between its ends, and has springs of 1 eV/Å² and the improved tangent. FIRE moves it to 0.3 eV/Å or for 25 steps, and then, with its top image climbing and looser limits for the others, to 0.04 eV/Å or for 80 steps. A band that passes a resting place is split there. A top image that hasn't settled is then moved on its own, by BFGS. A hop is given up if its ends relax to other places, if over 0.12 eV/Å is left on its top image, or if an atom jumps over 2.2 Å between images. In a larger cell BFGS relaxes each form and saddle to 0.01 eV/Å or for 110 steps, with a saddle kept from moving along its band. Any band still running 120 minutes into the search is stopped, and so is any relaxation at 180 minutes.", "Fixed settings of DFT's correction of a hop: it takes up to 10 quasi-Newton steps, which start from the potential's force constants and move no atom over 0.2 Å. They end once the next is predicted to change the energy by under 0.02 eV, or 0.06 after the last that is allowed, and that change is added. A saddle whose first forces reach 0.15 eV/Å (rms) is also tested by a step off it."], "caution": "Some of these results are doubtful; see the notes after them.", "structure": {"cell": {"a": 3.458, "c": 11.763}, "sites": [["Nb", "4a", 0, 0, 0], ["As", "4a", 0, 0, 0.4178]], "relaxed_in": "r²SCAN", "starting_structure": "a measured one from the Crystallography Open Database"}, "values": {"barrier_in_all_three_directions_eV": 0.59, "hops_calculated_in_DFT": [{"between": "form A and form A", "atoms_move_by_Å": [1.98, 1.97], "saddle_above_the_lowest_form_eV": 0.59}], "neighbours_of_the_atom_that_moves_farthest": {"at_the_limiting_saddle": "3 As at 2.48 to 2.62 Å and 4 Nb at 2.53 to 2.57 Å", "nearest_other_atom_there": "Nb at 3.01 Å", "nearest_As_when_it_is_on_its_lattice_site": "8 at 3.41 to 3.46 Å"}, "size_correction_in_the_barrier_eV": -0.01, "by_the_learned_potential_alone": {"barrier_in_all_three_directions_eV": 0.77, "energies_along_the_limiting_hop_without_size_correction_eV": [0.0, 0.31, 0.56, 0.71, 0.79, 0.49, 0.0], "limiting_hop_bows_by_Å": 0.0}}, "ground_state": {"method": "r²SCAN", "program": "our DFT code", "energy_above_hull_meV_per_atom": 0, "magnetic_order": "none"}, "notes_on_the_results": {"notes": ["The supercell has 64 atoms and repeats every 9.8 Å, with the crystal's lattice held. The interstitial is neutral, since the crystal comes out as a metal. If the real one has a gap, its interstitial may be charged, and have another barrier.", "As the potential relaxes it, without DFT, the interstitial can rest in several forms. Form A is at (0.00, 0.00, 0.59), with 3 As at 2.38 to 2.42 Å and 6 Nb at 2.55 to 2.62 Å. Form B, which is 0.24 eV higher, is at (0.50, 0.00, 0.58), with 3 Nb at 2.38 Å and 6 As at 2.66 to 2.70 Å.", "On the potential's interstitial and saddle, r²SCAN found forces of 0.13 eV/Å (rms). Relaxing them in r²SCAN moved atoms by up to 0.15 Å. That took 1 step for the interstitial and 1 step for the saddle.", "The easiest path, which crosses the crystal along a, or along a like direction in a separate row, takes 0.39 eV without a size correction, by a calculation that rests partly on structures which only the potential relaxed.", "In the supercell the potential has 0.55 eV for the saddle that limits its own easiest path, and on the same structures, with no atom moved, a second potential, PET-OMat, has 0.30 eV.", "The search follows a limited number of forms and hops, and can miss a lower path. Of 16 candidate hops, 12 were followed to a saddle, and 9 of those proved to be several hops in a row.", "The remaining notes are on the crystal's structure and ground state.", "Only estimates put some other structures of this formula higher, so one may still be lower. They rest partly on a stored DFT result in ABINIT's r²SCAN, shifted by a fit to the scale of our DFT code's r²SCAN, and partly on a structure that a learned potential relaxed, and DFT didn't.", "The ground state's bands, in r²SCAN, touch or overlap only slightly, and that functional can close a real gap."]}, "run_times": {"this_property": ["The learned potential PET-MAD, relaxations and nudged elastic bands for an interstitial's hops (65 atoms, at least 12 paths, minima and saddles relaxed again with 257 atoms): 14 min on 16 vCPUs (Intel Xeon).", "The learned potential PET-MAD, finite-difference Hessian to precondition DFT's steps, 2 runs (65 atoms): 67 to 68 s each on 4 vCPUs (AMD EPYC).", "Our DFT code, r²SCAN single point, 4 runs (65 atoms, 54 k-points): 3.0 to 4.7 min each on 16 vCPUs, summing to 16 min.", "Together these used 8.1 vCPU-hours."]}}